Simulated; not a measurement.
{"subject": "A step of wet etching: the Si–H bond of SiH₃–H, attacked in water by HF₂⁻ with NH₄⁺, with 3 further water molecules", "context": "The molecule can be a dissolved product of etching. The etchant is met in buffered HF. Clusters and etchants are crossed systematically, so this needn't be a workable etch, and one step's rate isn't a film's etch rate.", "cluster_smiles": "[SiH3:1][H:2]", "etchant_smiles": "[F-:3].F.[NH4+]", "numbered_atoms": "1 is the centre, 2 leaves it, and 3 or an atom like it attacks. Protons on N, O, S and halogens are free to move, so the names are of the starting forms.", "total_charge": 0, "method": {"search": "A learned potential (OrbMol-v2), with a correction for the solvent that we fitted to DFT, searched at random for the complexes, intermediates and saddles, with protons passing directly or by way of the other molecules. It kept only paths on which the named etchant breaks the named bond, though a water may bind the centre too, and which leave the cluster's other bonds whole. So an attack by another of the molecules, on another bond or on a capping group may be faster. Most of that search ran on a quicker network that we taught to copy the potential, which then refined the lowest. All structures are closed shells, so no path by way of radicals, or of the solid's own electrons and holes, was searched.", "structures_and_vibrations": "B3LYP-D4 in PySCF, in a C-PCM continuum of water with SMD's radii (but at least 2 Å for metals), then converged the lowest candidates, followed each saddle downhill to both its ends by relaxations in short steps, and gave the vibrations, by differences of its forces. Its basis is def2-SVP on H to F, and def2-TZVP on heavier atoms without the main groups' f functions, with diffuse functions on N, chalcogens and halogens. Every structure, vibration and energy here is from DFT or beyond. ", "energies": "Final energies are single points by PySCF, in the def2-TZVPD basis with density fitting, in SMD's continuum of water at 25 °C, with SMD18's radii for Br and I and at least 2 Å for each metal. Elements past Kr have def2's scalar-relativistic core potentials, and there is no other relativity, no spin–orbit coupling and no counterpoise correction. The second continuum is C-PCM, with 1.2 times the van der Waals radii (1.32 Å for H, and at least 2.4 Å for metals) and no surface tensions. The values in a vacuum are on the same structures. There most ions with two or more negative charges don't bind their last electrons, which only the basis holds in. CCSD(T) is a composite estimate of its basis limit in a vacuum, with ωB97M-V's solvation energy added: Hartree–Fock in quadruple zeta, MP2's correlation extrapolated from triple and quadruple zeta (both by PySCF), and Psi4's DLPNO-CCSD(T) less its local MP2 in triple zeta, with its normal cut-offs, but for a tight one on pairs and looser ones on triples. The bases are jun-cc-pV(n+d)Z for H, B to F and Al to Cl, cc-pwCVnZ for the d block, and aug-cc-pwCVnZ less its highest diffuse shell for the heavier p block, with core potentials from Cu on. The d block's outer cores and the heavier p block's d shells are correlated, and other cores are frozen. On 14 small reactions of ours, the local approximation was 0.014 eV (0.6% of their mean size) from canonical CCSD(T) on average, and at most 0.04 eV (3%), and bound every complex a little too weakly.", "charges_and_bond_orders": "Charges, Wiberg's bond orders (both in intrinsic atomic orbitals) and frontier levels are ωB97M-V's in SMD. Atoms are numbered by their lines in that point's own structure, and angles are in degrees.", "free_energies": "A free energy adds to each method's energy the zero-point and thermal terms of a rigid rotor and harmonic oscillator, with Grimme's free-rotor entropy for soft modes, at 1 mol/L. Each state is the lowest arrangement that was found for it, with no symmetry number or entropy of conformers, so values are for one bond. Changes of conformer and of hydrogen bonds, the moves of protons away from an intermediate's centre or within the reactants' and products' complexes, and a metal's uptake of water are all taken to be fast.", "barriers_and_rates": "The barrier is the largest rise in free energy along the path, from the separate reactants, their complex, or any intermediate that is reached before that rise's top. B3LYP-D4, with estimated thermal terms, judges which minima off the path are so reached. But where such a minimum seemed deep enough to raise the barrier, and its way in lay within about 30 kJ/mol of that top, ωB97M-V at 25 °C settles it for all methods. Every method's barrier is along the path that is lowest by ωB97M-V, which needn't be its own lowest. Rates are Eyring's, with no tunnelling or recrossing. The continuum is that of pure water at 25 °C at every temperature, which is a rough stand-in for a hot or concentrated bath, and its own entropy is counted in the energy. Bringing molecules together costs a gas's entropy here, so a barrier from the separate reactants probably grows too fast with temperature, by roughly 15 kJ/mol in 100 K, and these rates give no reliable activation energy."}, "known_errors": "These calculations missed their check against measurements, in every method. On 31 measured rates of molecules in water, ωB97M-V's barriers are 13 kJ/mol (17%) off on average, which is over a hundredfold in rate. It orders 49 of 53 clearly different pairs of molecules' rates rightly, but its differences are about as far off as the measured ones are large. Against 19 etch rates of Si, Ge and their compounds, each taken as one site's barrier, it's 27 kJ/mol (30%) off, and orders only 16 of 21 clear pairs rightly, so it doesn't predict selectivities. Its 22 activation energies are 30 kJ/mol (51%) too low on average. No molecule tested an oxidation, fluoride's attack on Si, or any bond of Si or Ge but Si–O, and nothing tested HfO₂, ZrO₂, a low-k film or any III–V compound but AlN. For Si–Si and Si–H bonds, ωB97M-V's barriers are 4 kJ/mol (5%) off on average against five etch rates of silicon, in baths with no oxidant. In our own tests, three new searches in place of the one, with an earlier and less thorough way of following them up, moved 102 barriers by 4 kJ/mol (6%) on average, 13 of them by over 10, and by at most 26. Converging and vibrating the structures again in a triple-zeta basis on every atom moved 21 smaller cases' barriers by 1.2 kJ/mol (1.4%) on average, and by at most 4. The forces leave out the grid's response. Adding it, on a finer grid, moved 34 structures' free energies by 0.3 kJ/mol on average (0.4% of a typical barrier), and by at most 3.", "separate_reactants": {"about": "The zero of every level is the cluster alone at 1 mol/L, and the etchant together with its waters at 1 mol/L, each in the continuum. That leaves out the coming together of HF₂⁻ and NH₄⁺ from a dilute bath, whose free energy is +11 kJ/mol by ωB97M-V at 1 mol/L, from three waters round each.", "cluster": {"centre": "Si1", "centre's_charge": 0.59, "centre's_neighbours": [{"atoms": "Si1–H2", "group": "H, which leaves", "length_ang": 1.484, "bond_order": 0.97, "charge": -0.15}, {"atoms": "Si1–H3", "group": "H", "length_ang": 1.484, "bond_order": 0.97, "charge": -0.15, "angle_from_the_leaving_atom": 109}, {"atoms": "Si1–H4", "group": "H", "length_ang": 1.484, "bond_order": 0.97, "charge": -0.15, "angle_from_the_leaving_atom": 109}, {"atoms": "Si1–H5", "group": "H", "length_ang": 1.484, "bond_order": 0.97, "charge": -0.15, "angle_from_the_leaving_atom": 109}], "highest_filled_eV": -12.002, "lowest_empty_eV": 1.336}, "etchant_with_its_waters": {"molecules": "HF₂⁻ + NH₄⁺ + 3 H₂O", "highest_filled_eV": -11.541}}, "mechanism": "associative: the centre takes a new group, and the bond breaks afterwards", "lowest_path_found": [{"point": "the reactants' complex", "molecules": "HF₂⁻ + SiH₄ + NH₄⁺ + 3 H₂O", "free_energy_at_25_C_kJ_per_mol": {"ωB97M-V": 24.0, "PBE0-D3(BJ)": 23.7, "r²SCAN-D4": 23.2, "LC-ωPBE-D3(BJ)": 23.8, "CCSD(T)": 25.3, "ωB97M-V in C-PCM": 28.6}, "energy_without_thermal_terms_by_ωB97M-V_kJ_per_mol": -14.4, "centre": "Si1", "centre's_charge": 0.57, "centre's_neighbours": [{"atoms": "Si1–H2", "group": "H, which leaves", "length_ang": 1.482, "bond_order": 0.96, "charge": -0.14}, {"atoms": "Si1–H9", "group": "H", "length_ang": 1.483, "bond_order": 0.97, "charge": -0.14, "angle_from_the_leaving_atom": 110}, {"atoms": "Si1–H10", "group": "H", "length_ang": 1.48, "bond_order": 0.96, "charge": -0.15, "angle_from_the_leaving_atom": 110}, {"atoms": "Si1–H11", "group": "H", "length_ang": 1.486, "bond_order": 0.96, "charge": -0.15, "angle_from_the_leaving_atom": 109}]}, {"point": "saddle 1", "what": "Between the two ends of its descents, Si1–F3 forms, H16 moves from O8 to F4 and H22 moves from F3 to O8.", "unstable_mode_per_cm": "163i", "that_mode_mostly_changes": ["Si1–F3", "F4–H16", "O8–H16", "F3–H22"], "free_energy_at_25_C_kJ_per_mol": {"ωB97M-V": 71.2, "PBE0-D3(BJ)": 68.0, "r²SCAN-D4": 67.1, "LC-ωPBE-D3(BJ)": 70.0, "CCSD(T)": 80.4, "ωB97M-V in C-PCM": 76.2}, "energy_without_thermal_terms_by_ωB97M-V_kJ_per_mol": 28.5, "centre": "Si1", "centre's_charge": 0.65, "centre's_neighbours": [{"atoms": "Si1–H2", "group": "H, which leaves", "length_ang": 1.482, "bond_order": 0.94, "charge": -0.17}, {"atoms": "Si1–F3", "group": "F", "length_ang": 2.154, "bond_order": 0.18, "charge": -0.7, "hydrogen_bonds_accepted": 1, "angle_from_the_leaving_atom": 81}, {"atoms": "Si1–H9", "group": "H", "length_ang": 1.482, "bond_order": 0.94, "charge": -0.16, "angle_from_the_leaving_atom": 118}, {"atoms": "Si1–H10", "group": "H", "length_ang": 1.483, "bond_order": 0.94, "charge": -0.17, "angle_from_the_leaving_atom": 118}, {"atoms": "Si1–H11", "group": "H", "length_ang": 1.538, "bond_order": 0.82, "charge": -0.26, "angle_from_the_leaving_atom": 98}], "other_changing_bonds": [{"atoms": "F3–H22", "length_ang": 1.405, "bond_order": 0.22}, {"atoms": "F4–H16", "length_ang": 1.199, "bond_order": 0.36}, {"atoms": "O8–H16", "length_ang": 1.156, "bond_order": 0.47}, {"atoms": "O8–H22", "length_ang": 1.043, "bond_order": 0.62}]}, {"point": "intermediate 1", "what": "an adduct", "molecules": "SiH₄F⁻ + HF + NH₄⁺ + 3 H₂O", "free_energy_at_25_C_kJ_per_mol": {"ωB97M-V": 63.6, "PBE0-D3(BJ)": 61.4, "r²SCAN-D4": 61.1, "LC-ωPBE-D3(BJ)": 65.1, "CCSD(T)": 70.4, "ωB97M-V in C-PCM": 66.9}, "energy_without_thermal_terms_by_ωB97M-V_kJ_per_mol": 18.2, "centre": "Si1", "centre's_charge": 0.7, "centre's_neighbours": [{"atoms": "Si1–H2", "group": "H, which leaves", "length_ang": 1.49, "bond_order": 0.92, "charge": -0.2}, {"atoms": "Si1–F3", "group": "F", "length_ang": 1.915, "bond_order": 0.28, "charge": -0.69, "hydrogen_bonds_accepted": 1, "angle_from_the_leaving_atom": 86}, {"atoms": "Si1–H9", "group": "H", "length_ang": 1.49, "bond_order": 0.92, "charge": -0.18, "angle_from_the_leaving_atom": 120}, {"atoms": "Si1–H10", "group": "H", "length_ang": 1.491, "bond_order": 0.92, "charge": -0.2, "angle_from_the_leaving_atom": 119}, {"atoms": "Si1–H11", "group": "H", "length_ang": 1.57, "bond_order": 0.76, "charge": -0.29, "angle_from_the_leaving_atom": 94}], "imaginary_modes_counted_as_real_per_cm": ["18i"]}, {"point": "saddle 2", "what": "Between the two ends of its descents, Si1–H2 breaks and H12 moves from F4 to H2.", "unstable_mode_per_cm": "580i", "that_mode_mostly_changes": ["F4–H12", "H2–H12", "Si1–H2"], "free_energy_at_25_C_kJ_per_mol": {"ωB97M-V": 71.8, "PBE0-D3(BJ)": 67.0, "r²SCAN-D4": 61.2, "LC-ωPBE-D3(BJ)": 73.8, "CCSD(T)": 78.5, "ωB97M-V in C-PCM": 72.8}, "energy_without_thermal_terms_by_ωB97M-V_kJ_per_mol": 30.6, "centre": "Si1", "centre's_charge": 0.89, "centre's_neighbours": [{"atoms": "Si1–H2", "group": "H, which leaves", "length_ang": 1.78, "bond_order": 0.38, "charge": -0.25}, {"atoms": "Si1–F3", "group": "F", "length_ang": 1.741, "bond_order": 0.42, "charge": -0.64, "hydrogen_bonds_accepted": 1, "angle_from_the_leaving_atom": 178}, {"atoms": "Si1–H9", "group": "H", "length_ang": 1.479, "bond_order": 0.92, "charge": -0.19, "angle_from_the_leaving_atom": 86}, {"atoms": "Si1–H10", "group": "H", "length_ang": 1.479, "bond_order": 0.92, "charge": -0.19, "angle_from_the_leaving_atom": 86}, {"atoms": "Si1–H11", "group": "H", "length_ang": 1.481, "bond_order": 0.91, "charge": -0.17, "angle_from_the_leaving_atom": 82}], "other_changing_bonds": [{"atoms": "H2–H12", "length_ang": 0.986, "bond_order": 0.42}, {"atoms": "F4–H12", "length_ang": 1.175, "bond_order": 0.38}]}, {"point": "the products' complex", "molecules": "SiH₃F₂⁻ + NH₄⁺ + H₂ + 3 H₂O", "free_energy_at_25_C_kJ_per_mol": {"ωB97M-V": -59.2, "PBE0-D3(BJ)": -45.3, "r²SCAN-D4": -54.8, "LC-ωPBE-D3(BJ)": -52.4, "CCSD(T)": -57.5, "ωB97M-V in C-PCM": -57.9}, "energy_without_thermal_terms_by_ωB97M-V_kJ_per_mol": -91.2, "centre": "Si1", "centre's_charge": 1.09, "centre's_neighbours": [{"atoms": "Si1–H2", "group": "H₂, which leaves", "length_ang": 4.393, "bond_order": 0, "charge": 0.01}, {"atoms": "Si1–F3", "group": "F", "length_ang": 1.804, "bond_order": 0.4, "charge": -0.66, "hydrogen_bonds_accepted": 1}, {"atoms": "Si1–F4", "group": "F", "length_ang": 1.796, "bond_order": 0.4, "charge": -0.66, "hydrogen_bonds_accepted": 1}, {"atoms": "Si1–H9", "group": "H", "length_ang": 1.484, "bond_order": 0.9, "charge": -0.21}, {"atoms": "Si1–H10", "group": "H", "length_ang": 1.485, "bond_order": 0.9, "charge": -0.22}, {"atoms": "Si1–H11", "group": "H", "length_ang": 1.485, "bond_order": 0.9, "charge": -0.22}]}], "barrier": {"at_25_C_kJ_per_mol": {"ωB97M-V": 71.8, "PBE0-D3(BJ)": 68.0, "r²SCAN-D4": 67.1, "LC-ωPBE-D3(BJ)": 73.8, "CCSD(T)": 80.4, "ωB97M-V in C-PCM": 76.2}, "range_over_the_methods_kJ_per_mol": 13.3, "that_range_as_percent_of_ωB97M-V's_barrier": 19, "by_ωB97M-V_it_runs": "from the separate reactants to saddle 2", "its_parts_by_ωB97M-V_kJ_per_mol": {"energy_in_a_vacuum": 19.9, "the_continuum": 10.7, "zero_point_energy": 2.1, "thermal_enthalpy": 0.0, "minus_T_times_entropy": 39.1}, "the_same_rise_by_the_structures'_B3LYP-D4_kJ_per_mol": 85.1}, "rates": [{"celsius": 25, "barrier_by_ωB97M-V_kJ_per_mol": 71.8, "log10_of_the_rate_per_second_with_1_mol_per_L_of_etchant_with_its_parts_together": {"ωB97M-V": 0.2, "PBE0-D3(BJ)": 0.9, "r²SCAN-D4": 1.0, "LC-ωPBE-D3(BJ)": -0.1, "CCSD(T)": -1.3, "ωB97M-V in C-PCM": -0.6}}, {"celsius": 80, "barrier_by_ωB97M-V_kJ_per_mol": 79.4, "log10_of_the_rate_per_second_with_1_mol_per_L_of_etchant_with_its_parts_together": {"ωB97M-V": 1.1, "PBE0-D3(BJ)": 1.7, "r²SCAN-D4": 1.8, "LC-ωPBE-D3(BJ)": 0.8, "CCSD(T)": -0.2, "ωB97M-V in C-PCM": 0.5}}], "net_reaction": {"about": "That bond's reaction with the neutral reagent, between separate molecules in the continuum with no explicit water, each at 1 mol/L but for water, which is pure. Against eight measured equilibria, ωB97M-V's net reactions are 28 kJ/mol (109%) too favourable for the four in which HF replaces a borate's OH, and 6 (47%) off on average for the rest. Against the NBS tables (Wagman et al., J. Phys. Chem. Ref. Data 11, Suppl. 2, 1982), ωB97M-V in SMD hydrates a lone HF 14 kJ/mol (43%) too weakly, and a water 4 kJ/mol (16%) too strongly, which by itself makes the side with HF too high.", "smiles": "F + [SiH4] >> F[SiH3] + [H][H]", "free_energy_at_25_C_kJ_per_mol": {"ωB97M-V": -87.5, "PBE0-D3(BJ)": -78.3, "r²SCAN-D4": -92.1, "LC-ωPBE-D3(BJ)": -82.3, "CCSD(T)": -87.3, "ωB97M-V in C-PCM": -92.0}, "energy_without_thermal_terms_by_ωB97M-V_kJ_per_mol": -84.5}, "starts_in_the_search": 10724, "series": ["Si–H, with H or SiH₃ on the centre, in which what changes is the number of SiH₃ groups on the centre", "Si–H, with H or GeH₃ on the centre, in which what changes is the number of GeH₃ groups on the centre", "Si–H, with H or OH on the centre, in which what changes is the number of OH groups on the centre", "Si–H, with H or F on the centre, in which what changes is the number of F groups on the centre", "Si–H, with H or NH₂ on the centre, in which what changes is the number of NH₂ groups on the centre", "Si–H, with H or CH₃ on the centre, in which what changes is the number of CH₃ groups on the centre", "SiH₃–H with each etchant"], "structures_ang": {"the separate cluster": ["Si 0.000 0.000 0.000", "H 0.096 1.354 0.601", "H 1.251 -0.303 -0.740", "H -0.196 -1.005 1.074", "H -1.151 -0.045 -0.936"], "the reactants' complex": ["Si -1.348 -0.292 2.143", "H -2.461 0.040 1.223", "F -1.134 -2.174 -0.641", "F -0.937 -0.330 -2.012", "N 1.712 0.007 -1.295", "O -1.316 2.105 -0.985", "O 1.462 -2.443 0.186", "O 1.179 2.430 0.121", "H -1.433 -1.716 2.547", "H -0.047 -0.030 1.487", "H -1.457 0.560 3.356", "H -1.069 -1.321 -1.277", "H 2.471 0.061 -1.981", "H 1.686 0.874 -0.715", "H 1.828 -0.834 -0.692", "H 0.790 -0.082 -1.771", "H -1.252 1.188 -1.350", "H -2.059 2.078 -0.364", "H 1.511 -2.356 1.150", "H 0.501 -2.434 -0.020", "H 1.131 2.289 1.079", "H 0.241 2.377 -0.191"], "saddle 1": ["Si 0.895 1.315 1.671", "H -0.325 1.793 0.978", "F -0.569 0.211 2.801", "F -2.659 0.061 -0.475", "N -0.385 -0.293 -1.942", "O 1.525 1.837 -1.832", "O 0.346 -2.423 -0.094", "O -1.739 -1.266 1.239", "H 1.202 1.869 3.011", "H 1.375 -0.053 1.358", "H 1.933 2.102 0.853", "H -1.292 -0.046 -1.482", "H -0.547 -0.554 -2.919", "H 0.281 0.510 -1.902", "H 0.012 -1.102 -1.428", "H -2.212 -0.608 0.414", "H 1.736 2.021 -0.895", "H 1.168 2.674 -2.168", "H 1.170 -2.255 0.393", "H 0.360 -3.371 -0.303", "H -1.015 -1.780 0.798", "H -1.261 -0.643 1.926"], "intermediate 1": ["Si 0.408 1.355 1.837", "H -0.977 1.495 1.306", "F -0.249 -0.159 2.808", "F -2.595 -0.944 -0.307", "N -0.381 -0.206 -1.944", "O 0.671 2.399 -1.554", "O 1.196 -2.126 -0.469", "O -1.031 -1.985 1.163", "H 0.757 1.936 3.163", "H 1.347 0.403 1.176", "H 0.948 2.593 1.037", "H -1.294 -0.327 -1.471", "H -0.487 -0.391 -2.947", "H -0.024 0.768 -1.804", "H 0.284 -0.890 -1.531", "H -1.923 -1.408 0.361", "H 0.790 2.539 -0.587", "H 0.052 3.094 -1.827", "H 1.515 -2.962 -0.847", "H 1.964 -1.736 -0.023", "H -0.226 -2.141 0.613", "H -0.746 -1.308 1.844"], "saddle 2": ["Si -1.475 -0.511 -1.585", "H -2.932 0.212 -0.864", "F -0.087 -1.241 -2.343", "F -2.631 1.187 1.041", "N 0.000 1.043 1.844", "O 2.104 -0.962 -0.765", "O 1.826 1.755 -0.234", "O 1.063 -1.599 1.732", "H -0.926 0.862 -1.615", "H -1.365 -1.302 -0.340", "H -2.437 -0.931 -2.628", "H -2.781 0.653 0.005", "H 0.280 0.041 1.932", "H 0.602 1.461 1.102", "H 0.157 1.527 2.733", "H -1.006 1.115 1.575", "H 1.416 -1.156 -1.438", "H 2.926 -1.351 -1.102", "H 1.993 0.819 -0.493", "H 1.405 2.155 -1.011", "H 1.462 -1.472 0.839", "H 0.409 -2.304 1.614"], "the products' complex": ["Si 0.695 1.707 1.093", "H -2.761 -0.912 0.391", "F -0.686 2.379 0.146", "F 2.072 1.038 2.030", "N -1.605 0.985 -2.012", "O 0.114 -2.219 0.351", "O 2.427 -1.596 1.692", "O 0.123 -1.204 -2.179", "H 1.053 3.078 1.537", "H 1.274 1.154 -0.157", "H -0.254 0.892 1.892", "H -1.306 1.563 -1.195", "H -2.567 0.659 -1.870", "H -1.569 1.549 -2.868", "H -0.960 0.157 -2.105", "H 2.482 -2.022 2.561", "H -0.602 -1.749 0.806", "H 0.933 -2.001 0.864", "H -2.405 -0.357 0.773", "H 2.348 -0.632 1.882", "H 0.172 -1.574 -1.259", "H 1.022 -0.896 -2.373"]}, "run_times": ["search by a learned potential (OrbMol-v2) plus a model of solvation, 2 runs (17 to 22 atoms): 483 to 920 s each on 16 vCPUs (AMD EPYC, Intel Xeon).", "convergence of saddles, with the descents to their ends, by B3LYP-D4 in C-PCM water, in PySCF, 3 runs (22 atoms): 388 to 837 s each on 8 vCPUs (AMD EPYC, Intel Xeon).", "relaxation of the lowest candidates by B3LYP-D4 in C-PCM water, in PySCF, 3 runs (22 atoms): 253 to 364 s each on 8 vCPUs (AMD EPYC, Intel Xeon).", "vibrations by B3LYP-D4 in C-PCM water, in PySCF, 6 runs (17 to 22 atoms): 161 to 395 s each on 16 vCPUs (AMD EPYC, Intel Xeon).", "def2-TZVPD single points in PySCF, in four functionals in SMD water, and in ωB97M-V also in C-PCM and a vacuum, 12 runs (2 to 22 atoms): 5 to 422 s each on 4 vCPUs (AMD EPYC, Intel Xeon).", "search by a learned potential (OrbMol-v2) plus a model of solvation, 4 runs (2 to 5 atoms): 11 to 16 s each on 4 vCPUs (AMD EPYC).", "relaxation of the lowest candidates by B3LYP-D4 in C-PCM water, in PySCF, 5 runs (2 to 17 atoms): 12 to 150 s each on 4 vCPUs (AMD EPYC).", "vibrations by B3LYP-D4 in C-PCM water, in PySCF, 4 runs (2 to 5 atoms): 4 to 17 s each on 4 vCPUs (AMD EPYC)."]}